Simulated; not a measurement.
{"material": "amorphous Sb₂₃Te₆₁Se₁₆", "family": "selector and phase-change alloys", "design": {"base": "Te", "second": "Se", "second_percent": 16, "third": "Sb", "third_percent": 23, "fourth": null, "fourth_percent": 0}, "nominal_atomic_percent": {"Sb": 23.0, "Se": 16.0, "Te": 61.0}, "method": "One cell of this glass, which learned potentials quenched from the melt and DFT then relaxed. One cell's values scatter about the glass's. The melts were cooled under a load, which was chosen to bring six trial glasses near their measured densities. So fast a quench leaves more disorder than a real glass has, and the composition may really crystallise or unmix. VASP then calculated the cells in r²SCAN+rVV10 at one k-point, without spin. A cell counts as relaxed if no force is over 0.15 eV/Å. A learned potential proposes how the ions follow a strain or a field, and directions in which it slides are pinned. That can leave one cell's modulus a fifth too high. The moduli are Voigt's averages, an upper bound. Neighbours are counted within 0.4 Å of the sum of their covalent radii but not across four-membered rings, and their means are over the atoms. The mean bond length averages each kind of bond's median. The formation energy is from the elements' crystals and molecules, whose runs had their own cutoff and k-meshes, with no correction. The electrons' responses are plain r²SCAN's. The spectrum is of independent electrons on a finer mesh, with the empty bands raised by HSE06's shift. Tauc's line is fitted where α is 100,000 to 400,000 per cm. The index is at 1550 nm, from that spectrum alone. The index leaves out the defects' absorption, below the Tauc gap or under 0.25 eV in r²SCAN. A nearly gapless cell's index can be a fifth from the others'.", "check_against_measurements": {"summary": "Against measurements on chalcogenide films and glasses, this method's mean error, and its root-mean-square error in a change, were: density 3% low and 4% (32 cases, and 1 with no value); Young's modulus 14% low and 20% (32 cases); index 7% high and 11% (18 cases); dielectric constant κ 4% high and 24% (8 cases, and 2 with no value); Tauc gap 22% low and 29% (27 cases). Over amorphous materials of all sorts, they were 1% high and 2% for 50 bond lengths, and 1% high and 13% for 53 coordination numbers. Between like materials the Tauc gap did no better than predicting no change. There were too few cases to judge dielectric constant κ. No formation energy or thermal conductivity was compared.", "properties": {"density": {"bar": "met", "least_change_taken_as_resolved": "10%"}, "Young's modulus": {"bar": "missed, with an error in a change of 20%, against a bar of 13% and 44% for predicting no change", "least_change_taken_as_resolved": "22%"}, "refractive index": {"bar": "missed, with an error in a change of 11%, against a bar of 3.5% and 22% for predicting no change", "least_change_taken_as_resolved": "13%"}, "mean bond length": {"bar": "missed, with an error in a change of 2.7% among films, against a bar of 2% and 22% for predicting no change", "least_change_taken_as_resolved": "4%"}, "mean coordination number": {"bar": "missed, with an error in a change of 13% (15% among films), against a bar of 10% and 69% for predicting no change", "least_change_taken_as_resolved": "17%"}}, "failed": {"Tauc gap, between like materials": "an error in a change of 29%, against a bar of 9% and 24% for predicting no change"}}, "atoms_in_the_cell": {"Sb": 24, "Se": 16, "Te": 62}, "density_g_per_cm3": 5.679, "youngs_modulus_gpa": 19.278, "mean_coordination": 2.412, "mean_bond_length_angstrom": 2.804, "formation_energy_ev_per_atom": 0.013, "bulk_modulus_gpa": 18.637, "shear_modulus_gpa": 7.261, "failures": [], "structure_from_the_learned_potential": {"cubic_cell_side_angstrom": 15.015, "positions_angstrom": {"Sb": [[6.977, 7.962, 1.475], [0.572, 0.752, 8.1], [12.197, 11.091, 2.716], [5.804, 14.082, 12.025], [5.219, 2.989, 11.521], [11.107, 9.758, 7.336], [1.444, 6.79, 3.776], [12.227, 0.305, 2.765], [0.35, 11.701, 5.769], [10.467, 3.311, 0.807], [8.704, 0.494, 14.326], [12.339, 7.444, 4.453], [5.113, 10.531, 12.85], [12.386, 12.969, 8.407], [11.217, 1.43, 9.226], [8.967, 6.616, 6.0], [0.29, 12.928, 11.819], [6.572, 6.695, 11.293], [3.681, 10.166, 3.574], [2.849, 5.916, 13.014], [14.558, 3.067, 2.677], [3.978, 3.942, 1.883], [2.541, 5.615, 9.56], [1.192, 11.103, 0.748]], "Se": [[12.683, 7.742, 6.999], [12.337, 0.35, 7.175], [9.783, 1.193, 2.106], [10.686, 5.41, 4.449], [12.505, 2.48, 4.157], [3.064, 12.264, 2.045], [7.903, 0.532, 11.786], [12.609, 11.618, 5.861], [14.267, 5.614, 4.625], [2.583, 4.303, 4.008], [14.679, 14.02, 3.902], [5.48, 5.354, 13.317], [10.565, 2.138, 13.51], [10.493, 13.637, 14.273], [0.071, 13.229, 8.505], [13.713, 1.473, 0.824]], "Te": [[9.417, 6.098, 13.989], [11.01, 4.041, 7.837], [6.593, 11.673, 10.696], [4.722, 12.067, 7.899], [10.347, 9.801, 11.224], [2.601, 14.625, 9.748], [6.357, 8.432, 7.778], [9.666, 12.441, 2.711], [9.384, 12.886, 9.043], [2.038, 3.807, 7.44], [3.94, 8.635, 10.817], [5.467, 3.448, 6.037], [9.532, 9.279, 4.99], [14.419, 6.036, 9.845], [3.139, 8.458, 14.795], [3.514, 12.426, 5.344], [6.414, 12.9, 14.657], [4.838, 1.559, 14.115], [8.868, 11.577, 14.362], [13.119, 4.847, 13.608], [6.645, 0.592, 2.581], [4.198, 7.702, 5.972], [11.403, 13.932, 11.029], [6.804, 6.422, 4.195], [8.09, 3.558, 7.298], [13.79, 0.213, 12.407], [2.418, 3.381, 11.411], [5.415, 5.169, 9.112], [13.751, 12.71, 0.811], [0.269, 9.789, 3.629], [13.105, 5.528, 1.289], [10.237, 13.861, 5.021], [7.609, 14.925, 5.31], [4.144, 6.944, 1.948], [12.915, 10.029, 10.082], [11.516, 9.569, 0.357], [1.601, 9.538, 12.078], [5.057, 0.85, 9.409], [4.472, 0.853, 5.945], [3.795, 0.819, 3.165], [2.128, 1.329, 14.581], [2.244, 13.058, 13.847], [1.01, 10.152, 8.171], [8.518, 0.465, 8.206], [0.991, 1.094, 4.405], [6.929, 10.925, 6.702], [14.104, 2.167, 10.131], [13.467, 11.242, 13.238], [8.67, 4.651, 11.51], [14.223, 3.97, 7.657], [11.387, 5.36, 10.343], [6.47, 10.391, 2.751], [1.624, 4.168, 0.081], [1.665, 7.67, 7.194], [9.953, 7.663, 1.605], [7.244, 8.885, 13.592], [6.879, 3.514, 3.326], [0.384, 7.106, 1.049], [7.73, 4.028, 0.554], [0.03, 7.244, 12.462], [11.708, 7.279, 12.775], [9.115, 8.21, 9.278]]}}, "structure_relaxed_by_dft": {"cubic_cell_side_angstrom": 15.236, "positions_angstrom": {"Sb": [[7.164, 8.193, 1.492], [0.585, 0.458, 8.264], [12.248, 11.299, 2.66], [5.771, 14.235, 12.292], [5.247, 2.954, 11.761], [11.283, 9.89, 7.447], [1.45, 7.017, 3.836], [12.393, 0.423, 2.857], [0.405, 11.869, 5.933], [10.616, 3.459, 0.769], [8.771, 0.553, 14.544], [12.577, 7.654, 4.506], [5.106, 10.547, 13.089], [12.507, 13.089, 8.608], [11.447, 1.408, 9.164], [9.181, 6.789, 5.942], [0.273, 13.086, 12.11], [6.451, 6.729, 11.476], [3.826, 10.443, 3.682], [2.871, 6.07, 13.267], [14.842, 3.093, 2.729], [4.017, 4.024, 1.99], [2.57, 5.566, 9.655], [1.271, 11.297, 0.829]], "Se": [[12.838, 7.879, 7.069], [12.641, 0.144, 7.24], [9.977, 1.418, 2.213], [10.956, 5.575, 4.458], [12.859, 2.522, 4.326], [3.099, 12.506, 2.16], [7.865, 0.51, 12.049], [12.842, 11.82, 6.154], [14.516, 5.811, 4.675], [2.698, 4.451, 4.128], [14.949, 14.178, 3.751], [5.454, 5.423, 13.509], [10.615, 2.209, 13.707], [10.53, 13.846, 14.481], [15.193, 13.262, 8.935], [13.845, 1.52, 0.907]], "Te": [[9.575, 6.23, 13.906], [11.29, 3.985, 7.751], [6.584, 11.819, 10.94], [4.892, 12.167, 8.135], [10.349, 10.171, 11.248], [2.658, 14.669, 9.966], [6.52, 8.451, 7.888], [9.865, 12.84, 2.521], [9.431, 13.262, 9.431], [2.087, 3.635, 7.637], [3.881, 8.616, 11.188], [5.495, 3.497, 6.058], [9.737, 9.475, 5.047], [14.652, 6.001, 9.888], [3.24, 8.578, 15.134], [3.636, 12.582, 5.578], [6.475, 13.1, 14.901], [4.861, 1.544, 14.359], [8.866, 11.774, 14.459], [13.39, 4.92, 13.932], [6.781, 0.671, 2.57], [4.431, 7.896, 5.993], [11.54, 14.341, 11.308], [7.012, 6.532, 4.168], [7.989, 3.511, 7.32], [14.031, 0.268, 12.503], [2.449, 3.491, 11.681], [5.44, 5.143, 9.272], [14.026, 12.916, 0.906], [0.258, 9.958, 3.807], [13.322, 5.606, 1.382], [10.12, 14.002, 5.043], [7.44, 14.902, 5.091], [4.297, 7.046, 1.977], [12.909, 10.296, 10.204], [11.685, 9.66, 0.396], [1.495, 9.788, 12.226], [5.005, 0.86, 9.631], [4.421, 0.893, 5.924], [3.799, 0.836, 3.171], [2.147, 1.436, 14.869], [2.256, 13.244, 14.134], [1.115, 10.256, 8.221], [8.832, 0.436, 8.088], [1.028, 0.994, 4.334], [7.111, 10.987, 6.971], [14.398, 2.146, 10.129], [13.674, 11.513, 13.614], [8.61, 4.809, 11.676], [14.549, 3.869, 7.653], [11.715, 5.39, 10.098], [6.624, 10.596, 2.871], [1.651, 4.248, 0.164], [1.905, 7.836, 7.205], [10.112, 7.761, 1.635], [7.378, 9.014, 13.74], [7.064, 3.585, 3.282], [0.392, 7.212, 1.106], [7.878, 4.2, 0.638], [0.05, 7.428, 12.403], [12.024, 7.15, 12.906], [9.373, 8.346, 9.446]]}}, "run_times": ["melt and quench on a learned NEP in LAMMPS, and an anneal on PET-MAD-S 1.6, 6 runs (98 to 102 atoms): 995 to 1,358 s each on 4 vCPUs (AMD EPYC).", "r²SCAN+rVV10 relaxation in VASP, 6 runs (98 to 102 atoms): 789 to 3,096 s each on 16 vCPUs (AMD EPYC, Intel Xeon).", "a step, with no result, 4 runs: 77 to 179 s each on 16 vCPUs (AMD EPYC, Intel Xeon).", "r²SCAN+rVV10 elastic constants in VASP, 6 runs (98 to 102 atoms): 1,120 to 1,725 s each on 16 vCPUs (AMD EPYC).", "HSE06 levels in VASP, 4 runs (98 to 102 atoms): 231 to 268 s each on 16 vCPUs (AMD EPYC, Intel Xeon).", "r²SCAN optical spectrum in VASP, 4 runs (98 to 102 atoms): 644 to 1,513 s each on 16 vCPUs (AMD EPYC)."]}